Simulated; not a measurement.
{"property": "core-level binding energies and their shifts (XPS)", "surface": "bare wurtzite ZnO(10-10)", "species": "HCOOH (formic acid), adsorbed whole. Its C is bonded to 1 O of the surface; 1 of its O is bonded to 1 Zn of the surface. It donates 1 hydrogen bond.", "structure_from": "r²SCAN+rVV10 in our DFT code relaxed it, after a search with a learned potential. It's the lowest structure found in which the adsorbate stays whole, but the search also met a lower product of a reaction. In that functional it lies at -1.12 eV from the clean slab and the free adsorbate.", "series": ["Core levels after adsorption of HCOOH on the bare nonpolar faces of hexagonal semiconductors, changing the compound", "Core levels after adsorption of HCOOH on bare oxides, changing the oxide", "Core levels after adsorption of HCOOH on wurtzite ZnO(10-10), changing how the surface is ended"], "slab": "The slab was cut from the bulk crystal, with 4 bilayers, of which the lowest 2 are held. Its back is bare and relaxed. Here its cell has 64 Zn, 66 O, C and 2 H in all, on 1.34 nm², which makes 0.75 of the added species per nm².", "definition": "A binding energy is the energy that takes one electron out of that atom's core shell, with the other electrons relaxed and the nuclei held, as in the main line of an X-ray photoelectron spectrum (XPS). It counts from the clean face's vacuum level, with the substrate's own lines held where they are on the clean face, as spectra are aligned in practice. A measured spectrum counts from the sample's Fermi level, and so lies several eV lower, so it's the distances between the lines here, the substrate's included, that compare with one. A shift is this line less the other, so that a positive one is a higher binding energy. Its initial-state part is the change in the depth of the shell's Kohn–Sham level without a hole, and its final-state part is the rest, which is negative where the hole is better screened. Satellites, multiplets and vibrations are left out.", "method": "Plane-wave PAW DFT in VASP 6.6.1, in r²SCAN, HSE06 and PBEsol, all on that one structure, with a cutoff of 450 eV, real-space projectors, Gaussian smearing of 0.05 eV, the Γ point, and the Coulomb kernel cut off across the vacuum. The PAW files are Zn, O, C and H. Each energy is the difference of two self-consistent total energies, with and without the hole (ΔSCF). The hole is spherical and has no spin, and the rest of the core is frozen. The runs have no spin. The electron leaves the slab. Our own classical correction turns the thin slab, with a hole in every cell, into a thick solid with one hole. It treats the hole as a charge in a layered dielectric (after Komsa and Pasquarello, Phys. Rev. Lett. 110, 095505, 2013), whose permittivity is the slab's own answer to a field in r²SCAN. With a hole the bands' fillings are held, with few or no empty bands, so VASP's warnings of too few bands and of their order are expected. The energy is minimised until a step gains under 3 meV, or for at most 16 steps (twice, if those still gain over 30), in PBEsol from the ground state's orbitals, and then in each other functional from the last one's. That aims at the state which grows out of the ground state, though where the hole pulls an empty level down, electrons can drift into it. Charges are Bader's, from critic2, and count the hole's own. They're only a rough guide to a shift, since a hole makes its atom's basin swell, and the border between two atoms of one element moves easily. So a species' gain of Bader electrons overstates what the hole draws from the slab, most of all where its atom is bonded to the surface. A bond here is a distance within about 0.4 Å of the sum of two covalent radii.", "scale": "The calculation gives only differences, so each functional is made to match one measured line of each element, which no shift depends on: O 1s at 539.9 eV in H2O gas (as given by Ozaki et al., 2016); C 1s at 290.84 eV in CH4 gas (as given by Wang and Chong, 2025); Zn 2p3/2 at 1021.8 eV from the Fermi level in zinc (as given by the X-Ray Data Booklet), with HSE06 made to match r²SCAN on ZnMe2 gas instead. ", "known_errors": "Our lab check was on OH, water and small molecules on oxides, half of them on TiO₂. r²SCAN missed 14 measured shifts between two lines of one element in one sample by 0.30 eV on average, or 11% of their mean size (HSE06 by 0.31 eV and PBEsol by 0.29 eV), and by 1.1 at most, and had the right sign in 14 of the 14 of 0.2 eV or more. It missed 4 distances between lines of unlike elements by 0.34 eV on average, or 0.16% (HSE06 by 0.26 eV and PBEsol by 0.53 eV), and by 0.5 at most. That met our own marks. The scale of Zn is set in a metallic crystal, and carries over to other materials less well. On such scales r²SCAN's binding energies of gases were off from measurements by -0.1 to +0.1 eV for Sn, -1.2 to -0.3 eV for Ti, -1.1 to -0.3 eV for Cr, +0.3 to +0.4 eV for Fe and +0.2 to +0.9 eV for Co (at most 0.3%), and no other element was tested. A distance between such a line and another element's has that error too, and shifts between like compounds should be surer. On the molecules by which we chose the PAW files, r²SCAN's shifts differed on average from those of all-electron PySCF, whose whole core relaxes, by 0.03 eV for O (2%; 8 molecules; 0.05 eV in the final-state part alone), 0.05 eV for C (1%; 10 molecules; 0.03 eV in the final-state part alone) and 0.14 eV for Zn (6%; 3 molecules; 0.29 eV in the final-state part alone). In tests on a few insulators and semiconductors, a line moved by 0.03 eV on average and 0.16 at most with the holes twice as far apart, at the same coverage (21 holes, in PBEsol); by 0.03 eV on average and 0.10 at most with a thicker slab (9 holes, in PBEsol); by 0.01 eV on average and 0.08 at most with a finer k-mesh (15 holes, in PBEsol); by 0.03 eV on average and 0.13 at most with a cutoff of 600 eV and exact projectors (9 holes, in r²SCAN). Between our thin slabs of one compound, the distance of the substrate's own lines from each other varies by up to about 0.4 eV (0.7 in SrTiO₃). No shift of a surface species from a free molecule was checked against measurements, and such a one also has the error of the face's vacuum level. The lines are for this coverage, and include the field of the species in the other cells. In three PBEsol tests outside metals, a quarter of the coverage moved a line by 0.14 to 0.37 eV, or 14 to 27% of the species' change to the vacuum level. A line also depends on its structure: bonds 0.02 Å shorter moved one molecule's Hf 4f by 0.22 eV.", "substrate": {"about": "Its own lines are of a hole on one atom near the clean slab's middle, which is only 5 Å under its outermost atoms, moved by their initial-state shifts to the mean of that element's atoms there.", "binding_energy_eV": {"Zn 2p3/2": {"r²SCAN": 1026.1, "HSE06": 1026.16, "PBEsol": 1026.03}, "O 1s": {"r²SCAN": 535.47, "HSE06": 535.37, "PBEsol": 535.62}}, "electronic_permittivity_in_the_slab's_middle_in_r²SCAN": 4.6, "change_of_the_vacuum_level_from_the_clean_face's_in_r²SCAN_eV": 0.13}, "lines": [{"line": "O 1s", "atom": "O1", "which_is": "O in HCOOH, bonded to C, and to Zn of the surface", "atoms_like_it_with_itself": 1, "bond_lengths_ang": {"C": [1.31], "surface Zn": [1.97]}, "height_over_the_clean_face's_outermost_heavy_atom_ang": 1.4, "binding_energy_eV": {"r²SCAN": 536.1, "HSE06": 536.0, "PBEsol": 536.19}, "shifts": [{"from": "the substrate's own line", "eV": {"r²SCAN": 0.63, "HSE06": 0.62, "PBEsol": 0.58}, "initial-state_part_in_r²SCAN_eV": -0.57, "final-state_part_in_r²SCAN_eV": 1.2}, {"from": "free HCOOH's O bonded to C", "eV": {"r²SCAN": -2.78, "HSE06": -2.88, "PBEsol": -2.77}, "initial-state_part_in_r²SCAN_eV": -0.55, "final-state_part_in_r²SCAN_eV": -2.23}], "in_r²SCAN": {"bader_charge_without_and_with_the_hole_e": [-1.26, -0.72], "species'_gain_of_bader_electrons_with_the_hole": 0.35, "correction_for_the_hole's_images_already_included_eV": 2.52}}, {"line": "C 1s", "atom": "C2", "which_is": "C in HCOOH, bonded to H and 2 O, and to O of the surface", "atoms_like_it_with_itself": 1, "bond_lengths_ang": {"H": [1.1], "O": [1.31, 1.46], "surface O": [1.47]}, "height_over_the_clean_face's_outermost_heavy_atom_ang": 1.2, "binding_energy_eV": {"r²SCAN": 293.92, "HSE06": 294.07, "PBEsol": 293.78}, "shifts": [{"from": "free HCOOH's C bonded to H and 2 O", "eV": {"r²SCAN": -1.8, "HSE06": -1.84, "PBEsol": -1.81}, "initial-state_part_in_r²SCAN_eV": 0.54, "final-state_part_in_r²SCAN_eV": -2.34}], "in_r²SCAN": {"bader_charge_without_and_with_the_hole_e": [1.57, 0.43], "species'_gain_of_bader_electrons_with_the_hole": 0.65, "correction_for_the_hole's_images_already_included_eV": 2.51}}, {"line": "O 1s", "atom": "O3", "which_is": "O in HCOOH, bonded to H and C", "atoms_like_it_with_itself": 1, "bond_lengths_ang": {"H": [0.98], "C": [1.46]}, "hydrogen_bonds": ["donated to O, 2.18 Å from the H"], "height_over_the_clean_face's_outermost_heavy_atom_ang": 1.7, "binding_energy_eV": {"r²SCAN": 537.93, "HSE06": 537.95, "PBEsol": 537.92}, "shifts": [{"from": "the substrate's own line", "eV": {"r²SCAN": 2.46, "HSE06": 2.57, "PBEsol": 2.3}, "initial-state_part_in_r²SCAN_eV": 1.03, "final-state_part_in_r²SCAN_eV": 1.43}, {"from": "free HCOOH's O bonded to H and C", "eV": {"r²SCAN": -2.82, "HSE06": -2.8, "PBEsol": -2.85}, "initial-state_part_in_r²SCAN_eV": -0.55, "final-state_part_in_r²SCAN_eV": -2.27}], "in_r²SCAN": {"bader_charge_without_and_with_the_hole_e": [-1.18, null], "species'_gain_of_bader_electrons_with_the_hole": 0.32, "correction_for_the_hole's_images_already_included_eV": 2.56}}, {"line": "Zn 2p3/2", "atom": "Zn4", "which_is": "surface Zn bonded to 3 O, and to O of the species", "atoms_like_it_with_itself": 1, "bond_lengths_ang": {"O": [1.89, 2.03, 2.04], "species O": [1.97]}, "height_over_the_clean_face's_outermost_heavy_atom_ang": 0.1, "binding_energy_eV": {"r²SCAN": 1026.2, "HSE06": 1026.24, "PBEsol": 1026.17}, "shifts": [{"from": "the substrate's own line", "eV": {"r²SCAN": 0.1, "HSE06": 0.08, "PBEsol": 0.14}, "initial-state_part_in_r²SCAN_eV": -0.13, "final-state_part_in_r²SCAN_eV": 0.23}], "in_r²SCAN": {"bader_charge_without_and_with_the_hole_e": [1.32, 1.91], "correction_for_the_hole's_images_already_included_eV": 2.36}}, {"line": "O 1s", "atom": "O5", "which_is": "surface O bonded to 3 Zn, and to C of the species", "atoms_like_it_with_itself": 1, "bond_lengths_ang": {"Zn": [1.97, 1.99, 2.04], "species C": [1.47]}, "height_over_the_clean_face's_outermost_heavy_atom_ang": -0.3, "binding_energy_eV": {"r²SCAN": 536.72, "HSE06": 536.69, "PBEsol": 536.84}, "shifts": [{"from": "the substrate's own line", "eV": {"r²SCAN": 1.26, "HSE06": 1.32, "PBEsol": 1.22}, "initial-state_part_in_r²SCAN_eV": 0.67, "final-state_part_in_r²SCAN_eV": 0.59}], "in_r²SCAN": {"bader_charge_without_and_with_the_hole_e": [-1.19, -0.75], "correction_for_the_hole's_images_already_included_eV": 2.4}}], "agreement_of_the_functionals": {"shifts_whose_sign_they_agree_on": 6, "shifts_whose_sign_they_disagree_on": 0, "other_shifts_within_0.1_eV_of_zero_in_one_or_more": 1, "their_mean_span": "0.10 eV, or 6% of the shifts' mean size"}, "clean_face's_top_atoms'_binding_energies_in_r²SCAN_eV": ["O bonded to 3 Zn, 0.0 Å deep: 534.74", "Zn bonded to 3 O, 0.3 Å deep: 1026.92", "Zn bonded to 4 O, 0.8 Å deep: 1025.75", "O bonded to 4 Zn, 1.0 Å deep: 535.83"], "structure": {"about": "In Å, with z along the outward normal. The atoms with lines are numbered, and the rest of the species and the slab's nearest atoms follow.", "cell_ang": [[12.903, 0.0, 0.0], [0.0, 10.392, 0.0], [0.0, 0.0, 22.0]], "atoms": ["O1 0.00 0.00 0.00", "C2 -0.51 -1.19 -0.19", "O3 0.28 -2.29 0.35", "Zn4 -0.38 1.46 -1.26", "O5 -0.54 -1.54 -1.62", "H 1.21 -2.02 0.22", "H -1.52 -1.36 0.20", "O -0.41 3.35 -1.36", "Zn -0.35 -3.50 -1.49", "Zn -2.27 -0.96 -2.41", "O 1.23 0.96 -2.41", "Zn 1.27 -0.96 -2.34", "O -2.05 0.95 -2.32", "O 2.71 -1.73 -1.34", "O -3.68 -1.70 -1.38", "Zn 2.81 -3.54 -1.74", "O -2.07 -1.71 -4.21", "O 1.17 -1.71 -4.17", "O -1.95 -4.28 -2.24", "Zn 1.13 4.08 -2.18", "Zn -1.96 4.09 -2.14", "Zn 2.79 1.78 -1.71", "O 1.16 -4.31 -2.31", "Zn -3.65 1.79 -1.70", "Zn -2.01 1.60 -4.19", "Zn 1.16 1.61 -4.25", "Zn -0.44 -1.05 -5.07", "Zn -3.62 -3.53 -1.70"]}, "run_times": ["the ground state of a slab in VASP, in PBEsol and then r²SCAN and then HSE06, with its answer to a field (133 atoms): 3,391 s on 16 vCPUs (Intel Xeon).", "a core hole of a slab in VASP, in PBEsol and then r²SCAN and then HSE06, 5 runs (133 atoms): 2,099 to 2,418 s each on 16 vCPUs (AMD EPYC, Intel Xeon)."]}